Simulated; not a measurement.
{"formula": "Nd2Ti2O5S2", "space_group": "I4/mmm", "property": "doping limits", "method": {"name": "r²SCAN supercells of the charged native defects, at one k-point, corrected for their size, and set against HSE06's band edges", "program": "VASP 6.6.1, with our DFT code for the band edges and the permittivity, and pydefect 0.10.1 for the correction", "known_error": "Where two crystals' limits differed by 0.75 eV or more, the one with the lower value had reached the higher measured carrier density in 26 of 26 p-type pairs, mostly against three oxides, and 36 of 47 n-type ones, and in wide gaps the limits can be too hopeful by 0.7 eV or more."}, "notes": ["The limits are from vacancies of Nd, Ti, O and S; interstitial Nd, Ti, O and S; the antisites O on Nd, O on Ti, S on Nd, S on Ti, Nd on O, Nd on S, Ti on O, Ti on S, Ti on Nd and Nd on Ti. Net charges are in brackets, with any spin. With its electrons paired, each is taken at its usual charges, or, if it has none, at growing charges of both signs, up to one that is too great for it, and beyond 4 only as far as its ions' full charges lead. Unpaired electrons are tried where one of those states has a level for them. A listed state needn't be the defect's stable one anywhere in the gap, and at a high charge may include carriers that the host traps beside it. The supercell has 99 atoms, and its images lie 11.5 Å apart. There, at one mean-value k-point, away from Γ, VASP relaxed 101 defect structures with PBEsol, and then, with r²SCAN, each defect's best at each charge that it held. A relaxation stops, often at its first step in the second functional, once it is predicted to gain under 4 meV more in the first or 8 meV in the second, and that gain is counted. One that runs out of steps may have up to 50 meV left. The size correction (after Kumagai and Oba) uses a static permittivity of 24 to 117 by axis.", "A limit is the Fermi level at which the first of these native defects costs nothing, and says nothing of whether a dopant dissolves or is shallow.", "The remaining notes are on the crystal's structure and ground state.", "Nd is calculated as trivalent, with its 4f electrons held in the core, so their moment and levels are left out. Its PAW file is pslibrary's, regenerated with an added f projector that was set by agreement with VASP.", "The gap in r²SCAN is typically 20 to 30% too narrow, by our tests."], "values": {"host_band_gap_eV": 2.03, "p_type_limit_above_valence_band_eV": null, "n_type_limit_below_conduction_band_eV": -0.8, "growth_for_these_limits": "the best for each doping"}, "structure": {"cell": {"a": 3.847, "c": 23.306}, "sites": [["Nd", "4e", 0, 0, 0.3349], ["Ti", "4e", 0, 0, 0.0769], ["O", "2a", 0, 0, 0], ["O", "8g", 0, 0.5, 0.0958], ["S", "4e", 0, 0, 0.2032]], "relaxed_in": "r²SCAN", "starting_structure": "a measured one from the Crystallography Open Database"}, "ground_state": {"method": "r²SCAN", "program": "our DFT code", "energy_above_hull_meV_per_atom": 0, "magnetic_order_without_4f_moments": "none"}, "notes_on_the_results": {"notes": ["Aligned by the mean electrostatic potential, HSE06's valence-band top lies 0.37 eV below r²SCAN's, and its conduction-band bottom 0.45 eV above r²SCAN's, whose gap is 1.20 eV with the supercell's settings. The 4f electrons of Nd are held in the core, so any band edge, level or trapping that they would bring is left out. The chemical potentials are bounded by the crystal's competing phases, calculated in our DFT code with r²SCAN at 0 K, and by O₂ at 1000 K and 1 bar, with free energies from CODATA and the NIST-JANAF tables. Any lower form of its own formula is ignored.", "p-type limit: not settled, since a calculation gave no energy for interstitial Ti (4+), which might pin first. The structures that did settle put it at 0.83 eV or more, counted from the valence-band top into the gap. With the Fermi level at that value, interstitial Nd (3+) costs nothing. This is with chemical potentials, counted from the elements at 0 K, of −6.20 eV for Nd, −5.10 eV for Ti, −2.44 eV for O and 0.00 eV for S, in equilibrium with elemental S, solid TiO₂ from the Materials Project and solid Nd₂Ti₄O₁₁ from the Materials Project.", "In that growth, with the Fermi level at the valence-band top, the formation energies, in the order in which the donors would pin it, are −2.48 eV for interstitial Nd (3+), −2.87 eV for Nd on O (5+), −0.27 eV for the S vacancy (2+), −0.52 eV for Ti on O (6+), −0.08 eV for the O vacancy (2+), 0.01 eV for Ti on O (5+, spin 1/2), 0.71 eV for Ti on S (6+), 1.23 eV for Ti on O (4+), 2.95 eV for Ti on S (5+, spin 1/2), 0.61 eV for Ti on Nd (+), 3.21 eV for Nd on S (5+), 3.78 eV for Ti on S (4+), 4.13 eV for Nd on S (4+, spin 1/2), 3.57 eV for Ti on O (3+, spin 1/2), 1.89 eV for S on Nd (+), 5.69 eV for Nd on S (3+) and 5.14 eV for Ti on O (2+). Interstitial Nd (3+) has 12 O at 2.51 to 3.04 Å.", "n-type limit: −0.80 eV, counted from the conduction-band bottom into the gap, and so inside the band. Only with the Fermi level there would the Nd vacancy (3−) cost nothing. This is in the growth that favours n-type doping most, with chemical potentials, counted from the elements at 0 K, of −3.37 eV for Nd, −1.57 eV for Ti, −4.29 eV for O and −1.73 eV for S, in equilibrium with solid Nd₂S₃ from the Materials Project, solid TiS from the Materials Project and solid Nd₃Ti₃O₈S₂ (structure by analogy). The limit depends on how stable solid Nd₃Ti₃O₈S₂ really is, for which only a predicted structure was used.", "In that growth, with the Fermi level at the conduction-band bottom, the formation energies, in the order in which the acceptors would pin it, are 2.39 eV for the Nd vacancy (3−), 3.32 eV for the Ti vacancy (4−), 1.98 eV for interstitial O (2−), 2.54 eV for interstitial S (2−), 1.54 eV for Nd on Ti (−), 5.97 eV for O on Nd (3−), 8.83 eV for O on Ti (4−), 3.65 eV for interstitial S (−, spin 1/2), 9.75 eV for O on Ti (2−), 6.66 eV for S on Nd (−) and 9.17 eV for O on Nd (−). Around the Nd vacancy (3−), its 4 nearest O (at first 2.51 Å away) move about 0.2 Å outwards, and its 4 nearest S (at first 2.86 Å away) move about 0.05 Å inwards.", "O on Nd (+), O on Ti (2+), O on Ti (+), S on Nd (3+), S on Nd (2+), S on Ti (2+) and S on Ti (+) are left out, since each doesn't hold that charge here, and takes electrons from the valence band or from distant atoms. The S vacancy (+), Nd on O (+), Nd on O (3+), Nd on S (+), Ti on S (2+), the S vacancy (2−), the S vacancy (−), O on Nd (5−), O on Nd (4−), O on Ti (6−), O on Ti (5−), S on Nd (3−), S on Nd (2−), S on Ti (2−), S on Ti (−), Nd on O (−), Nd on S (−), Ti on O (2−), Ti on O (−), Ti on S (2−) and Ti on S (−) are left out, since each doesn't hold that charge here, and gives electrons to the conduction band or to distant atoms. Whether a defect holds a charge was tested only in PBEsol or r²SCAN, so a state that is left out might be held with the Fermi level between r²SCAN's band edge and HSE06's. The n-type limit lies beyond r²SCAN's own band edge, so such a state could pin the Fermi level sooner. Far inside a band, a charge state that wasn't calculated can form first. So may one that the defect doesn't hold at the band's edge. Such a limit can therefore be too hopeful, by up to about 1 eV."]}, "run_times": {"this_property": ["Our DFT code, r²SCAN single point (11 atoms, 49 k-points): 8 s on 4 vCPUs (Intel Xeon).", "Our DFT code, HSE06 single point with band energies (11 atoms, 147 k-points, bands at 2 k-points): 2.1 min on 16 vCPUs (Intel Xeon).", "Our DFT code, r²SCAN single point with band energies (11 atoms, 144 k-points, bands at 4 k-points): 9 s on 4 vCPUs (Intel Xeon).", "Our DFT code, r²SCAN DFPT Γ-point phonons, permittivity and Born charges with their ground state (11 atoms, 128 k-points, 512-point k-mesh for the field's response in a reduced basis, 1,536-point k-mesh for the sum of the electric susceptibility): 11 min on 16 vCPUs (AMD EPYC).", "pydefect, finite-size charge corrections, 129 runs: 2 to 4 s each on 4 vCPUs, summing to 6.0 min.", "Its runs, timed or not, include those on the perfect crystal, and any on an element, but not those behind its hull of competing phases."]}}